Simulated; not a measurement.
{"formula": "DyMg2Cu9", "space_group": "P6_3/mmc", "property": "plasma frequency and Fermi velocity", "method": {"name": "r²SCAN", "program": "Our DFT code and BoltzTraP2 26.3.1", "known_error": "In our tests on 28 metals, its plasma frequencies missed the measured ones by 13% in the median and were mostly too high, most of all in the magnets Fe and FeSn, at 1.7 and 2.6 times the measured."}, "notes": ["BoltzTraP2 interpolated the bands from 13328 irreducible k-points. The sums over the Fermi surface are at 300 K, without spin–orbit coupling. The plasma frequency is Drude's, unscreened. All electrons are taken to have one mean free path λ, which isn't calculated. Correlations that make electrons heavier are left out.", "The remaining notes are on the crystal's structure and ground state.", "Dy is calculated as trivalent, with its 4f electrons held in the core, so their moment and levels are left out. Its PAW file is pslibrary's, regenerated with an added f projector that was set by agreement with VASP."], "structure": {"cell": {"a": 4.955, "c": 16.019}, "sites": [["Dy", "2c", "1/3", "2/3", 0.25], ["Mg", "4f", "1/3", "2/3", 0.0325], ["Cu", "2a", 0, 0, 0], ["Cu", "2b", 0, 0, 0.25], ["Cu", "2d", "1/3", "2/3", 0.75], ["Cu", "12k", 0.1678, 0.3356, 0.6235]], "relaxed_in": "r²SCAN", "starting_structure": "a calculated one from the Materials Project"}, "values": {"plasma_frequency_eV": 4.53, "rms_fermi_velocity_1e5_m_per_s": 5.23, "resistivity_times_mean_free_path_1e-16_ohm_m2": 13.7, "lowest_plasma_frequency_eV": 3.49, "highest_plasma_frequency_eV": 6.11, "resistivity_times_mean_free_path_along_best_axis_1e-16_ohm_m2": 8.06, "resistivity_times_mean_free_path_along_worst_axis_1e-16_ohm_m2": 21.2}, "ground_state": {"method": "r²SCAN", "program": "our DFT code", "energy_above_hull_meV_per_atom": 0, "magnetic_order_without_4f_moments": "none"}, "notes_on_the_results": {"notes": ["The plasma frequency is 3.49 eV in the ab plane and 6.11 along c, with a root mean square of 4.53. On their own k-mesh, these sums have 0.41 states per eV and atom at the Fermi level.", "The resistivity times λ is 21.2 × 10⁻¹⁶ Ω m² in the ab plane and 8.06 along c, with a harmonic mean of 13.7."]}, "run_times": {"this_property": ["Our DFT code, r²SCAN single point with band energies, 70 runs (24 atoms, 192 k-points): from 13 s (bands at 28 k-points) to 4.5 min (bands at 392 k-points) on 16 vCPUs, summing to 94 min.", "BoltzTraP2, band interpolation and Boltzmann transport, 6 runs (24 atoms): from 3 s (14 bands, 28 irreducible k-points) to 58 s (15 bands, 2,349 irreducible k-points) on 4 vCPUs (AMD EPYC), summing to 98 s.", "BoltzTraP2, band interpolation and Boltzmann transport, 2 runs (24 atoms, 15 bands): 4.3 min (6,591 irreducible k-points) and 21 min (13,328 irreducible k-points) on 32 vCPUs (Intel Xeon).", "Together these used 39 vCPU-hours."]}}